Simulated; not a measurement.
{"formula": "TiVC", "space_group": "P3m1", "property": "magnetic ground state among collinear orders", "method": {"name": "r²SCAN", "program": "dft", "known_error": "On metals of V to Ni other than oxides and halides in our tests, it told rightly whether a magnet has a net moment or is an antiferromagnet in 82 of 96, made strong magnets' net moments 14% too large on average, and gave moments to 13 of 22 that have no magnetic order. Its competing phases and elements may have used any of our builds. Put on one zero, their energies agreed within 0.13 meV per atom in nine of ten, but about one magnetic run in fifty ended in another state."}, "notes": ["The moments are spins alone, and a site's is that within a sphere whose radius is about 0.4 of its atom's shortest bond.", "Moments that are too large can reverse the polarisation's sign, as they do in iron.", "In our tests r²SCAN made most magnetic metals' net moments too large, a few by over half. A weak moment can be several times too large, and even a large one may not be real."], "caution": "Some of these results are doubtful; see the notes after them.", "structure": {"cell": {"a": 2.958, "c": 4.703}, "sites": [["Ti", "1a", 0, 0, 0], ["V", "1b", "1/3", "2/3", 0.4965], ["C", "1c", "2/3", "1/3", 0.2646]], "relaxed_in": "r²SCAN", "starting_structure": "a calculated one from the Alexandria database"}, "values": {"magnetic_order": "ferromagnetic", "kind_of_order_is_decided_in_this_method": true, "net_moment_μB_per_formula_unit": 0.67, "magnetisation_T": 0.22, "site_moments_μB": {"Ti": 0.1, "V": 0.29}, "spin_polarisation_at_fermi_level_percent": -34, "list_of_orders": [{"order": "parallel spins", "energy_meV_per_magnetic_atom": 0}, {"order": "spins opposed in none of the V–V pairs at 2.96 Å, all at 4.70 Å and none at 5.12 Å", "energy_meV_per_magnetic_atom": 5.7}, {"order": "spins opposed in 2/3 of the V–V pairs at 2.96 Å, all at 4.70 Å and 2/3 at 5.12 Å (0.2 μB on V)", "energy_meV_per_magnetic_atom": 17.0}, {"order": "spins opposed in none of the V–V pairs at 2.96 Å, none at 4.70 Å and all at 5.12 Å (0.2 μB on only half of the V)", "energy_meV_per_magnetic_atom": 19.4}]}, "ground_state": {"method": "r²SCAN", "program": "dft", "energy_above_hull_meV_per_atom": 97}, "notes_on_the_results": {"notes": ["By their coarse meshes of k-points, the list's energies can be several meV off.", "The polarisation is averaged over about 0.1 eV, and is negative since it favours the minority spin.", "DFT often gives a metal weak moments that the real one lacks, so this one's may not be real.", "This is the lowest state found from six collinear starts. The list's distances and energies, per V, are from rougher runs with fewer k-points, on the structure relaxed from parallel spins. With the two compared states relaxed and with the full k-points, the best other state lies 5.7 meV per V higher. The list leaves out the state without moments, which lies at +21."]}}